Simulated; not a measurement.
{"formula": "BaZrN2", "space_group": "I-42d", "property": "band gap", "method": {"name": "HSE06, without phonons or spin–orbit coupling, but for the values that name the coupling", "program": "dft", "known_error": "In our tests on 150 semiconductors to which it gave 1 to 4 eV, HSE06 missed the measured gap by 0.3 eV on average, and was up to about 1 eV too narrow in ionic ones."}, "notes": ["In our tests on 16 gaps under 4 eV, HSE06 with the coupling was 0.2 eV narrower than measured on average, and it can be 1 eV narrower in an ionic crystal."], "caution": "The crystal's structure or ground state is in some doubt; see the notes after the results.", "structure": {"cell": {"a": 6.004, "c": 8.625}, "sites": [["Ba", "4a", 0, 0, 0], ["Zr", "4b", 0, 0, 0.5], ["N", "8d", 0.3416, 0.25, 0.125]], "relaxed_in": "r²SCAN", "starting_structure": "a calculated one from the Alexandria database"}, "values": {"band_gap_eV": 3.14, "gap_type": "direct", "valence_top_at": "Γ", "conduction_bottom_at": "Γ", "least_direct_gap_eV": 3.14, "band_gap_with_spin_orbit_eV": 3.08}, "measured": ["Measured on BaZrN2 (P4/nmm): band gap 1.97 eV (polycrystal, optical absorption edge).", "Measured on BaZrN2 (P4/nmm): smallest direct gap 1.99 eV (298 K, diffuse reflectance)."], "ground_state": {"method": "r²SCAN", "program": "dft", "energy_above_hull_meV_per_atom": 83, "band_gap_eV": 2.65, "magnetic_order": "none"}, "notes_on_the_results": {"notes": ["The gap with spin–orbit coupling is HSE06's, less the 0.06 eV that the coupling takes from the gap in r²SCAN on this structure.", "The remaining notes are on the crystal's structure and ground state.", "The crystal lies 83 meV per atom above another structure of this formula, one from the Materials Project in space group P4/nmm."]}, "run_times": {"this_property": ["HSE06 single point with band energies (8 atoms, 75 k-points, bands at 3 k-points): 36 s on 16 vCPUs (Intel Xeon).", "r²SCAN+SOC single point with band energies (8 atoms, 75 k-points, with a search for the band edges over many further k-points): 22 s on 16 vCPUs (Intel Xeon).", "Together these used 15 vCPU-minutes.", "Of these, the runs added for a study of the band edges with spin–orbit coupling (methods run: r²SCAN+SOC) used 5.9 vCPU-minutes.", "A calculation may also rest on runs that weren't added for it."]}}